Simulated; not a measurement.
{"formula": "Rb2OsO2Cl4", "space_group": "I4/mmm", "property": "effective masses", "method": {"name": "r²SCAN+rVV10 without spin–orbit coupling or phonons, as the bare bands' conductivity masses, averaged over each edge's carriers at 300 K", "program": "The DFT code and BoltzTraP2 26.3.1"}, "notes": ["A carrier's mass is the harmonic mean over directions.", "The distance to the next band is the least at one k-point, among the states within 0.1 eV of the edge.", "Spin–orbit coupling on its heavy atoms can change the masses markedly.", "Values are capped at 50 mₑ. A heavier mass is only rough, and the interpolation's noise can make it far too light.", "Coordinates of k are in the reciprocal axes of the conventional cell.", "The remaining notes are on the crystal's structure and ground state.", "The gap in r²SCAN+rVV10 is typically 20 to 30% too narrow, by our tests."], "caution": "Some of these results are doubtful; see the notes after them.", "structure": {"cell": {"a": 6.993, "c": 9.041}, "sites": [["Rb", "4d", 0, 0.5, 0.25], ["Os", "2a", 0, 0, 0], ["O", "4e", 0, 0, 0.1919], ["Cl", "8h", 0.2427, 0.2427, 0]], "relaxed_in": "r²SCAN+rVV10", "starting_structure": "a calculated one, made by putting other elements into a structure from the Materials Project or the Crystallography Open Database and relaxing it with the learned potential PET-OMat"}, "values": {"electron_mass_mₑ": 9.7, "electron_masses_by_direction_mₑ": {"in the ab plane": 10, "along c": 8.4}, "electron_density_of_states_mass_mₑ": 13, "effective_density_of_conduction_states_at_300_K_per_cm3": 1.1e+21, "conduction_bottom_at": "zone-boundary point k = (0.5, 0.5, 0)", "distance_to_the_next_conduction_band_eV": 0.0, "hole_mass_mₑ": 2.4, "hole_masses_by_direction_mₑ": {"in the ab plane": 1.6, "along c": "over 50"}, "hole_density_of_states_mass_mₑ": 5.7, "effective_density_of_valence_states_at_300_K_per_cm3": 3.5e+20, "valence_top_at": "zone-boundary point k = (0.5, 0.5, 0)", "distance_to_the_next_valence_band_eV": 1.37}, "ground_state": {"method": "r²SCAN+rVV10", "program": "dft", "energy_above_hull_meV_per_atom": 4, "magnetic_order": "none"}, "notes_on_the_results": {"notes": ["Holes, whose edge lies at the zone-boundary point k = (0.5, 0.5, 0): 1.57 mₑ in the ab plane and 480 along c, with a harmonic mean of 2.35. Their density-of-states mass, with all bands and valleys, is 5.74 mₑ. At the edge's own wavevector, the next band lies 1.55 eV lower. Among the states within 0.1 eV of the edge, that vertical distance falls to about 1.37 eV.", "With spin–orbit coupling the conduction bottom is at Γ, so the electrons' masses may differ from these."], "on_the_method": {"known_error": "We have no test on bands as narrow as its electrons', whose masses depend strongly on the functional, and whose real carriers often hop as small polarons."}}, "run_times": {"this_property": ["r²SCAN+rVV10 single point with band energies (9 atoms, 75 k-points, bands at 30 k-points): 14 s on 4 vCPUs (Intel Xeon).", "r²SCAN+rVV10 single point with band energies, 4 runs (9 atoms, 75 k-points): from 7 s (bands at 127 k-points) to 15 s (bands at 320 k-points) on 16 vCPUs (Intel Xeon), summing to 48 s.", "BoltzTraP2, band interpolation and Boltzmann transport (9 atoms, 4 bands, 265 irreducible k-points): 4 s on 4 vCPUs (AMD EPYC).", "Together these used 14 vCPU-minutes."]}}